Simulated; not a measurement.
{"series": "The intrinsic stacking fault on (1 1 1) in zinc-blende InSb, by biaxial strain", "what_changes": "the biaxial strain", "about": "These values are gathered from the members' own records, and the series may have further members that aren't given here. A pair of members is compared in the methods that have both. The methods disagree on it if two put it in opposite orders, each by more than any stated margin, and it's otherwise too close to tell if one is within that margin. Signs are counted likewise. A percentage is null where the mean size is within the margin. Agreement between methods doesn't show that they're right.", "quantities": [{"quantity": "the fault's energy, in mJ/m²", "methods_and_checks": [{"for": ["−2% of biaxial strain", "+2% of biaxial strain"], "about": "r²SCAN relaxed a member in the DFT code, with plane waves and PAW, and any other functional is a single point on that structure, scaled to its own volume but for HSE06 and TASK. The strain lies in the fault's plane, and the crystal is free along the normal. Against measured intrinsic, I2 and single Shockley faults in 20 semiconductors, the median error was 10% (6 mJ/m²) in r²SCAN, 11% in HSE06, 18% in PBEsol and 29% in LDA. r²SCAN missed by a factor of 1.7 to 4.6 in ZnO, where it was low, and in GaN, InN, BeO, ZnS and ZnSe, where it was high. Other stackings' energies weren't checked. The effect of strain or of carriers hasn't been checked against measurements."}, {"for": ["none"], "about": "r²SCAN relaxed a member in the DFT code, with plane waves and PAW, and any other functional is a single point on that structure, scaled to its own volume but for HSE06 and TASK. Against measured intrinsic, I2 and single Shockley faults in 20 semiconductors, the median error was 10% (6 mJ/m²) in r²SCAN, 11% in HSE06, 18% in PBEsol and 29% in LDA. r²SCAN missed by a factor of 1.7 to 4.6 in ZnO, where it was low, and in GaN, InN, BeO, ZnS and ZnSe, where it was high. Other stackings' energies weren't checked."}], "members": [{"member": "−2% of biaxial strain", "r2SCAN": 27.1, "HSE06": 25.7, "PBEsol": 28.4, "LDA": 30.1}, {"member": "none", "note": "In HSE06 the DFT code warned of gap_may_close. That is a numerical caution on a cell with little or no gap, and not a finding.", "r2SCAN": 33.8, "HSE06": 31.6, "PBEsol": 34.6, "LDA": 37.4}, {"member": "+2% of biaxial strain", "note": "In HSE06 the DFT code warned of gap_may_close. That is a numerical caution on a cell with little or no gap, and not a finding.", "r2SCAN": 41.3, "HSE06": 38.1, "PBEsol": 41.6, "LDA": 45.6}], "agreement": {"margin": 2.0, "all methods": {"on_each_member's_sign": {"agree": 3, "disagree": 0}, "on_each_pair's_order": {"agree": 3, "disagree": 0}}, "HSE06 against r2SCAN": {"on_each_member's_sign": {"agree": 3, "disagree": 0}, "on_each_pair's_order": {"agree": 3, "disagree": 0}, "mean_difference": -2.27, "mean_absolute_difference_as_percent_of_the_mean_size": 6.7, "mean_absolute_difference_in_changes_between_members_as_percent_of_their_mean_size": 12.7}, "PBEsol against r2SCAN": {"on_each_member's_sign": {"agree": 3, "disagree": 0}, "on_each_pair's_order": {"agree": 3, "disagree": 0}, "mean_difference": 0.8, "mean_absolute_difference_as_percent_of_the_mean_size": 2.3, "mean_absolute_difference_in_changes_between_members_as_percent_of_their_mean_size": 7.0}, "LDA against r2SCAN": {"on_each_member's_sign": {"agree": 3, "disagree": 0}, "on_each_pair's_order": {"agree": 3, "disagree": 0}, "mean_difference": 3.63, "mean_absolute_difference_as_percent_of_the_mean_size": 10.7, "mean_absolute_difference_in_changes_between_members_as_percent_of_their_mean_size": 9.2}}}, {"quantity": "the narrowing of the gap in the repeated cell, in eV", "methods_and_checks": [{"for": ["−2% of biaxial strain", "+2% of biaxial strain"], "about": "Repeating the fault confines an edge that it doesn't bind, which lessens a narrowing or makes it negative. A lone fault has no such part. r²SCAN relaxed a member in the DFT code, with plane waves and PAW, and any other functional is a single point on that structure, scaled to its own volume but for HSE06 and TASK. Against 12 measured falls of an exciton's energy at stacking faults, HSE06's narrowing had a median error of 23% (0.03 eV). It was within 15% for six of seven faults in 4H-SiC and 78% too large for the (4,1) fault, and 31 to 52% too small in GaN, ZnO and GaAs. Other boundaries' levels weren't checked. Cells half as long again moved five narrowings by 0.02 eV (14%) on average, and more than doubled 3C-SiC's, which is polar. The effect of strain or of carriers hasn't been checked against measurements."}, {"for": ["none"], "about": "Repeating the fault confines an edge that it doesn't bind, which lessens a narrowing or makes it negative. A lone fault has no such part. r²SCAN relaxed a member in the DFT code, with plane waves and PAW, and any other functional is a single point on that structure, scaled to its own volume but for HSE06 and TASK. Against 12 measured falls of an exciton's energy at stacking faults, HSE06's narrowing had a median error of 23% (0.03 eV). It was within 15% for six of seven faults in 4H-SiC and 78% too large for the (4,1) fault, and 31 to 52% too small in GaN, ZnO and GaAs. Other boundaries' levels weren't checked. Cells half as long again moved five narrowings by 0.02 eV (14%) on average, and more than doubled 3C-SiC's, which is polar."}], "members": [{"member": "−2% of biaxial strain", "HSE06": 0.002, "r2SCAN": 0.0, "TASK": -0.001}, {"member": "none", "note": "In HSE06 the DFT code warned of gap_may_close. That is a numerical caution on a cell with little or no gap, and not a finding.", "HSE06": -0.006, "TASK": 0.0}, {"member": "+2% of biaxial strain", "note": "In HSE06 the DFT code warned of gap_may_close. That is a numerical caution on a cell with little or no gap, and not a finding.", "HSE06": 0.12, "r2SCAN": 0.162, "TASK": 0.061}], "agreement": {"margin": 0.01, "all methods": {"on_each_member's_sign": {"agree": 1, "disagree": 0, "too_close_to_tell": 2}, "on_each_pair's_order": {"agree": 2, "disagree": 0, "too_close_to_tell": 1}}, "TASK against HSE06": {"on_each_member's_sign": {"agree": 1, "disagree": 0, "too_close_to_tell": 2}, "on_each_pair's_order": {"agree": 2, "disagree": 0, "too_close_to_tell": 1}, "mean_difference": -0.0187, "mean_absolute_difference_as_percent_of_the_mean_size": 53.1, "mean_absolute_difference_in_changes_between_members_as_percent_of_their_mean_size": 51.6}, "r2SCAN against HSE06": {"on_each_member's_sign": {"agree": 1, "disagree": 0, "too_close_to_tell": 1}, "on_each_pair's_order": {"agree": 1, "disagree": 0}, "mean_difference": 0.02, "mean_absolute_difference_as_percent_of_the_mean_size": 36.1, "mean_absolute_difference_in_changes_between_members_as_percent_of_their_mean_size": 37.3}}}]}